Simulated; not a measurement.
{"series": "AlN with 4 X on cation sites, in a cell of 48 formula units, as a film at +3% strain", "what_changes": "the element X", "about": "These values are gathered from the members' own records, and the series may have further members that aren't given here. A pair of members is compared in the methods that have both. The methods disagree on it if two put it in opposite orders, each by more than any stated margin, and it's otherwise too close to tell if one is within that margin. Signs are counted likewise. A percentage is null where the mean size is within the margin. Agreement between methods doesn't show that they're right.", "quantities": [{"quantity": "the wurtzite phase's gap, in eV", "methods_and_checks": ["DFT, from structures that the learned potential PET-MAD proposed. Each semilocal functional has its own relaxations, and any other method is a single point on those of r²SCAN+rVV10. A film is a bulk cell, strained from its own composition's stress-free wurtzite phase. The gap counts a defect's level. The nearest checks against measurements follow. The HSE06 gap, against AlScN, AlBN, AlYN and ZnMgO films: 12% off on 13 values (mark 10%); the changes are 39% off; 7 of 8 go the right way. This missed our marks."], "members": [{"member": "Sc", "r²SCAN+rVV10": 4.12, "r²SCAN": 4.14, "PBEsol": 3.41, "LDA": 3.61, "HSE06": 4.85}, {"member": "B", "r²SCAN+rVV10": 4.35, "r²SCAN": 4.37, "PBEsol": 3.6, "LDA": 3.88, "HSE06": 5.1}, {"member": "Y", "r²SCAN+rVV10": 3.87, "r²SCAN": 3.89, "PBEsol": 3.18, "LDA": 3.42, "HSE06": 4.58}, {"member": "Gd", "r²SCAN+rVV10": 3.84, "r²SCAN": 3.86, "PBEsol": 3.15, "LDA": 3.39, "HSE06": 4.55}, {"member": "La", "r²SCAN+rVV10": 3.3, "r²SCAN": 3.32, "PBEsol": 2.69, "LDA": 2.86, "HSE06": 4.1}, {"member": "Lu", "r²SCAN+rVV10": 3.92, "r²SCAN": 3.94, "PBEsol": 3.22, "LDA": 3.49, "HSE06": 4.65}, {"member": "In", "r²SCAN+rVV10": 3.51, "r²SCAN": 3.53, "PBEsol": 2.88, "LDA": 3.11, "HSE06": 4.28}], "agreement": {"margin": 0.03, "all methods": {"on_each_member's_sign": {"agree": 7, "disagree": 0}, "on_each_pair's_order": {"agree": 20, "disagree": 0, "too_close_to_tell": 1}}, "r²SCAN against r²SCAN+rVV10": {"on_each_member's_sign": {"agree": 7, "disagree": 0}, "on_each_pair's_order": {"agree": 20, "disagree": 0, "too_close_to_tell": 1}, "mean_difference": 0.02, "mean_absolute_difference_as_percent_of_the_mean_size": 0.5, "mean_absolute_difference_in_changes_between_members_as_percent_of_their_mean_size": 0.0}, "PBEsol against r²SCAN+rVV10": {"on_each_member's_sign": {"agree": 7, "disagree": 0}, "on_each_pair's_order": {"agree": 20, "disagree": 0, "too_close_to_tell": 1}, "mean_difference": -0.683, "mean_absolute_difference_as_percent_of_the_mean_size": 17.8, "mean_absolute_difference_in_changes_between_members_as_percent_of_their_mean_size": 13.3}, "LDA against r²SCAN+rVV10": {"on_each_member's_sign": {"agree": 7, "disagree": 0}, "on_each_pair's_order": {"agree": 20, "disagree": 0, "too_close_to_tell": 1}, "mean_difference": -0.45, "mean_absolute_difference_as_percent_of_the_mean_size": 11.7, "mean_absolute_difference_in_changes_between_members_as_percent_of_their_mean_size": 9.4}, "HSE06 against r²SCAN+rVV10": {"on_each_member's_sign": {"agree": 7, "disagree": 0}, "on_each_pair's_order": {"agree": 20, "disagree": 0, "too_close_to_tell": 1}, "mean_difference": 0.743, "mean_absolute_difference_as_percent_of_the_mean_size": 19.3, "mean_absolute_difference_in_changes_between_members_as_percent_of_their_mean_size": 9.2}}}, {"quantity": "the barrier to uniform reversal by the layered hexagonal structure, in meV per formula unit", "methods_and_checks": ["DFT, from structures that the learned potential PET-MAD proposed. Each semilocal functional has its own relaxations, and any other method is a single point on those of r²SCAN+rVV10. A film is a bulk cell, strained from its own composition's stress-free wurtzite phase. A barrier is its top over the starting state, so it leaves out the larger climb from any lower structure on the way. Barriers have no measured values. The nearest checks against measurements follow, for r²SCAN+rVV10. The steepest slope of a uniform reversal's energy against its polarisation, in stress-free cells, against alloy films' coercive fields: 4.0 times as large on 9 values (mark 50%). This missed our marks. In clamped AlScN it's 6 times. Films switch by nuclei and moving walls. That slope's relative changes, against those of coercive fields: the changes are 39% off; 12 of 14 go the right way. This met our marks."], "members": [{"member": "Sc", "r²SCAN+rVV10": 168.9, "r²SCAN": 177.8, "PBEsol": 136.8, "LDA": 133.1, "HSE06": 168.6}, {"member": "B", "r²SCAN+rVV10": 233.6, "r²SCAN": 238.6, "PBEsol": 210.7, "LDA": 214.2, "HSE06": 232.4}, {"member": "Y", "r²SCAN+rVV10": 207.9, "r²SCAN": 215.6, "PBEsol": 172.4, "LDA": 172.4, "HSE06": 204.5}, {"member": "Gd", "r²SCAN+rVV10": 225.9, "r²SCAN": 233.6, "PBEsol": 189.6, "LDA": 190.4, "HSE06": 225.2}, {"member": "La", "r²SCAN+rVV10": 265.0, "r²SCAN": 270.2, "PBEsol": 225.9, "LDA": 230.4, "HSE06": 260.8}, {"member": "Lu", "r²SCAN+rVV10": 195.5, "r²SCAN": 204.1, "PBEsol": 162.6, "LDA": 160.9, "HSE06": 200.2}, {"member": "In", "r²SCAN+rVV10": 258.9, "r²SCAN": 266.7, "PBEsol": 229.7, "LDA": 232.7, "HSE06": 257.9}], "agreement": {"margin": 2.0, "all methods": {"on_each_member's_sign": {"agree": 7, "disagree": 0}, "on_each_pair's_order": {"agree": 20, "disagree": 1}}, "r²SCAN against r²SCAN+rVV10": {"on_each_member's_sign": {"agree": 7, "disagree": 0}, "on_each_pair's_order": {"agree": 21, "disagree": 0}, "mean_difference": 7.27, "mean_absolute_difference_as_percent_of_the_mean_size": 3.3, "mean_absolute_difference_in_changes_between_members_as_percent_of_their_mean_size": 4.2}, "PBEsol against r²SCAN+rVV10": {"on_each_member's_sign": {"agree": 7, "disagree": 0}, "on_each_pair's_order": {"agree": 20, "disagree": 1}, "mean_difference": -32.6, "mean_absolute_difference_as_percent_of_the_mean_size": 14.7, "mean_absolute_difference_in_changes_between_members_as_percent_of_their_mean_size": 15.0}, "LDA against r²SCAN+rVV10": {"on_each_member's_sign": {"agree": 7, "disagree": 0}, "on_each_pair's_order": {"agree": 20, "disagree": 1}, "mean_difference": -31.7, "mean_absolute_difference_as_percent_of_the_mean_size": 14.2, "mean_absolute_difference_in_changes_between_members_as_percent_of_their_mean_size": 15.6}, "HSE06 against r²SCAN+rVV10": {"on_each_member's_sign": {"agree": 7, "disagree": 0}, "on_each_pair's_order": {"agree": 21, "disagree": 0}, "mean_difference": -0.871, "mean_absolute_difference_as_percent_of_the_mean_size": 1.0, "mean_absolute_difference_in_changes_between_members_as_percent_of_their_mean_size": 7.6}}}, {"quantity": "the barrier on the lowest free path found, in meV per formula unit", "methods_and_checks": ["DFT, from structures that the learned potential PET-MAD proposed. Each semilocal functional has its own relaxations, and any other method is a single point on those of r²SCAN+rVV10. A film is a bulk cell, strained from its own composition's stress-free wurtzite phase. A barrier is its top over the starting state, so it leaves out the larger climb from any lower structure on the way. On a free path the rows of atoms needn't reverse in step, so its barrier depends on the cell's size. The main method is r²SCAN+rVV10. The other methods have only the saddle that is highest in the main one. Barriers have no measured values. The nearest checks against measurements follow, for r²SCAN+rVV10. The steepest slope of a uniform reversal's energy against its polarisation, in stress-free cells, against alloy films' coercive fields: 4.0 times as large on 9 values (mark 50%). This missed our marks. In clamped AlScN it's 6 times. Films switch by nuclei and moving walls. That slope's relative changes, against those of coercive fields: the changes are 39% off; 12 of 14 go the right way. This met our marks."], "members": [{"member": "Sc", "r²SCAN+rVV10": 70.5, "r²SCAN": 68.6, "PBEsol": 66.9, "LDA": 69.0, "HSE06": 68.4}, {"member": "B", "r²SCAN+rVV10": 75.4, "r²SCAN": 72.5, "PBEsol": 74.0, "LDA": 76.8, "HSE06": 73.6}, {"member": "Y", "r²SCAN+rVV10": 62.0, "r²SCAN": 59.7, "PBEsol": 59.7, "LDA": 61.8, "HSE06": 59.7}, {"member": "Gd", "r²SCAN+rVV10": 62.0, "r²SCAN": 59.5, "PBEsol": 59.9, "LDA": 62.1, "HSE06": 59.4}, {"member": "La", "r²SCAN+rVV10": 55.5, "r²SCAN": 51.5, "PBEsol": 55.5, "LDA": 57.9, "HSE06": 51.8}, {"member": "Lu", "r²SCAN+rVV10": 66.2, "r²SCAN": 63.9, "PBEsol": 63.5, "LDA": 65.8, "HSE06": 63.4}, {"member": "In", "r²SCAN+rVV10": 78.3, "r²SCAN": 75.5, "PBEsol": 75.7, "LDA": 78.7, "HSE06": 75.8}], "agreement": {"margin": 2.0, "all methods": {"on_each_member's_sign": {"agree": 7, "disagree": 0}, "on_each_pair's_order": {"agree": 19, "disagree": 0, "too_close_to_tell": 2}}, "r²SCAN against r²SCAN+rVV10": {"on_each_member's_sign": {"agree": 7, "disagree": 0}, "on_each_pair's_order": {"agree": 20, "disagree": 0, "too_close_to_tell": 1}, "mean_difference": -2.67, "mean_absolute_difference_as_percent_of_the_mean_size": 4.0, "mean_absolute_difference_in_changes_between_members_as_percent_of_their_mean_size": 7.7}, "PBEsol against r²SCAN+rVV10": {"on_each_member's_sign": {"agree": 7, "disagree": 0}, "on_each_pair's_order": {"agree": 19, "disagree": 0, "too_close_to_tell": 2}, "mean_difference": -2.1, "mean_absolute_difference_as_percent_of_the_mean_size": 3.1, "mean_absolute_difference_in_changes_between_members_as_percent_of_their_mean_size": 13.4}, "LDA against r²SCAN+rVV10": {"on_each_member's_sign": {"agree": 7, "disagree": 0}, "on_each_pair's_order": {"agree": 19, "disagree": 0, "too_close_to_tell": 2}, "mean_difference": 0.314, "mean_absolute_difference_as_percent_of_the_mean_size": 1.4, "mean_absolute_difference_in_changes_between_members_as_percent_of_their_mean_size": 15.3}, "HSE06 against r²SCAN+rVV10": {"on_each_member's_sign": {"agree": 7, "disagree": 0}, "on_each_pair's_order": {"agree": 20, "disagree": 0, "too_close_to_tell": 1}, "mean_difference": -2.54, "mean_absolute_difference_as_percent_of_the_mean_size": 3.8, "mean_absolute_difference_in_changes_between_members_as_percent_of_their_mean_size": 7.1}}}, {"quantity": "the polarisation that reverses by the layered hexagonal structure, in μC/cm²", "methods_and_checks": ["DFT, from structures that the learned potential PET-MAD proposed. Each semilocal functional has its own relaxations, and any other method is a single point on those of r²SCAN+rVV10. A film is a bulk cell, strained from its own composition's stress-free wurtzite phase. The nearest checks against measurements follow, for r²SCAN+rVV10. The polarisation, against the remanent one of AlScN, AlBN, AlYN, AlGdN, GaScN and ZnMgO films: 7% off on 15 values (mark 10%); the changes are 37% off; 6 of 6 go the right way. This met our marks."], "members": [{"member": "Sc", "r²SCAN+rVV10": 113.8, "r²SCAN": 114.1, "PBEsol": 111.6, "LDA": 112.9}, {"member": "B", "r²SCAN+rVV10": 125.1, "r²SCAN": 125.2, "PBEsol": 123.0, "LDA": 124.8}, {"member": "Y", "r²SCAN+rVV10": 111.9, "r²SCAN": 112.1, "PBEsol": 109.8, "LDA": 111.3}, {"member": "Gd", "r²SCAN+rVV10": 112.7, "r²SCAN": 112.9, "PBEsol": 110.7, "LDA": 112.1}, {"member": "La", "r²SCAN+rVV10": 113.3, "r²SCAN": 113.3, "PBEsol": 111.2, "LDA": 112.8}, {"member": "Lu", "r²SCAN+rVV10": 112.9, "r²SCAN": 113.1, "PBEsol": 110.9, "LDA": 112.4}, {"member": "In", "r²SCAN+rVV10": 118.8, "r²SCAN": 118.9, "PBEsol": 117.5, "LDA": 119.3}], "agreement": {"margin": 0.3, "all methods": {"on_each_member's_sign": {"agree": 7, "disagree": 0}, "on_each_pair's_order": {"agree": 18, "disagree": 0, "too_close_to_tell": 3}}, "r²SCAN against r²SCAN+rVV10": {"on_each_member's_sign": {"agree": 7, "disagree": 0}, "on_each_pair's_order": {"agree": 19, "disagree": 0, "too_close_to_tell": 2}, "mean_difference": 0.157, "mean_absolute_difference_as_percent_of_the_mean_size": 0.1, "mean_absolute_difference_in_changes_between_members_as_percent_of_their_mean_size": 2.3}, "PBEsol against r²SCAN+rVV10": {"on_each_member's_sign": {"agree": 7, "disagree": 0}, "on_each_pair's_order": {"agree": 19, "disagree": 0, "too_close_to_tell": 2}, "mean_difference": -1.97, "mean_absolute_difference_as_percent_of_the_mean_size": 1.7, "mean_absolute_difference_in_changes_between_members_as_percent_of_their_mean_size": 5.7}, "LDA against r²SCAN+rVV10": {"on_each_member's_sign": {"agree": 7, "disagree": 0}, "on_each_pair's_order": {"agree": 19, "disagree": 0, "too_close_to_tell": 2}, "mean_difference": -0.414, "mean_absolute_difference_as_percent_of_the_mean_size": 0.5, "mean_absolute_difference_in_changes_between_members_as_percent_of_their_mean_size": 9.3}}}]}